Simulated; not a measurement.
{"formula": "Y4MgMn3O12", "space_group": "P-1", "property": "refractive index and optical absorption", "method": {"name": "r²SCAN+U by independent particles, moved to HSE06's gap, without excitons, local fields, phonons or spin–orbit coupling", "program": "dft", "known_error": "We have no test on magnets, and in our tests on 54 other crystals with direct gaps over 1.2 eV, it missed the refractive index measured below the gap by 3% on average."}, "notes": ["HSE06 can hold up moments and open a false gap in a compound that is really a metal, as many with one d electron or a mixed valence are.", "The onsets share the error of HSE06's gap. In our tests on 44 magnetic insulators of 3d metals, HSE06 missed the measured gap, mostly an edge of absorption, by 0.7 eV on average, and was usually too wide.", "Coordinates of k are in the reciprocal axes of the conventional cell.", "The remaining notes are on the crystal's structure and ground state.", "In our tests on oxides, the gap in r²SCAN with a U missed measured ones by 0.5 eV on average, and was about as often too wide as too narrow.", "r²SCAN+U can choose the wrong magnetic order, or give one to a crystal that really has none."], "caution": "Some of these results are doubtful; see the notes after them.", "values": {"refractive_index_at_long_wavelengths": 2.31, "electronic_permittivity": 5.35, "refractive_index_at_589_nm": 2.68, "refractive_index_at_589_nm_by_polarisation": {"at 28° from b": 2.48, "at 32° from a": 2.68, "at 18° from c": 2.92}, "birefringence_at_long_wavelengths": 0.141, "birefringence_at_589_nm": 0.44, "abbe_number": null, "onset_of_direct_absorption_at_1_per_μm_eV": 1.93, "onset_above_band_gap_eV": 0.26, "onset_of_direct_absorption_at_10_per_μm_eV": 2.26, "direct_absorption_at_589_nm_per_μm": 8.6, "efficiency_of_an_ideal_solar_cell_0.5_μm_thick_by_direct_absorption_percent": 20.3}, "structure": {"cell": {"a": 5.25, "b": 5.606, "c": 7.553, "alpha": 89.69, "beta": 89.55, "gamma": 89.34}, "sites": [["Y", "2i", 0.0211, 0.5743, 0.7534], ["Y", "2i", 0.4849, 0.0699, 0.7498], ["Mg", "1a", 0, 0, 0], ["Mn", "1b", 0, 0, 0.5], ["Mn", "1e", 0.5, 0.5, 0], ["Mn", "1h", 0.5, 0.5, 0.5], ["O", "2i", 0.1041, 0.0348, 0.2568], ["O", "2i", 0.2071, 0.3199, 0.5574], ["O", "2i", 0.2068, 0.3135, 0.9474], ["O", "2i", 0.3039, 0.8123, 0.5528], ["O", "2i", 0.3176, 0.7907, 0.9418], ["O", "2i", 0.3871, 0.5386, 0.2404]], "relaxed_in": "r²SCAN+U (U = 1.7 eV on Mn)", "starting_structure": "a guess, made by putting other elements into another crystal's structure, and relaxing or resizing it with learned potentials"}, "ground_state": {"method": "r²SCAN+U", "program": "dft", "energy_above_hull_meV_per_atom": 8, "magnetic_order": "ferromagnetic"}, "notes_on_the_results": {"notes": ["Every transition is moved up by 1.24 eV, which makes the least direct gap 1.93 eV, as in HSE06. The band gap in HSE06 is 1.66 eV, and without phonons nothing is absorbed between the two.", "The transition across r²SCAN+U's least direct gap, at a point near k = (0.33, 0.3, 0.08), is weak: its Kane energy 2|p|²/m is 0.31 eV, as a mean over polarisations. No transition at that point up to 3.0 eV higher has a mean Kane energy of 1 eV.", "Some polarisation reaches 1 per μm at 1.93 eV, and at 2.22 eV all of them do, a spread of 0.29 eV. The first polarisation lies at 43° from b and the last at 45° from b, 88° apart.", "Up to 9 eV, the mean ε₂, smoothed, has peaks of 4.4 at 2.6 eV and 3.7 at 6.9 eV.", "Light of 589 nm lies above the direct gap, so the index there is the real part of a complex one, which we haven't tested and which can change fast with the wavelength. The mean index doesn't rise from 656 nm to 486, where it is 2.76 and 2.76, so it has no Abbe number.", "Sunlight (AM1.5G) offers 23.6 mA/cm² above the band gap of 1.66 eV, of which a film 500 nm thick on a mirror, with no reflection at its front, absorbs 16.3 by direct transitions. With only the radiative loss of a perfect absorber with that gap, a film's efficiency would be 20.3%. That is as uncertain as the absorption near the edge.", "The shift exceeds the gap that it corrects, so the strength of the absorption near the edge is uncertain. Where that absorption is strong, the index is uncertain too, even at long wavelengths. In a magnet one shift for all transitions is crude, and those within an ion's own shell, which colour many such crystals, are missing.", "The remaining notes are on the crystal's structure and ground state.", "The gap depends on the magnetic order: on the k-points of the final runs in r²SCAN+U, an order with opposed spins at +9.7 meV per Mn has a gap about 0.3 eV wider than the given order's."]}, "run_times": {"this_property": ["HSE06 single point with band energies (20 atoms, 32 k-points, bands at 4 k-points, spin-polarised): 59 s on 16 vCPUs (AMD EPYC).", "r²SCAN+U single point with independent-particle optics, 2 runs (20 atoms, 192 k-points, spin-polarised): 80 s (1 k-point for the optics, 60 empty bands) and 31 min (88 empty bands) on 16 vCPUs (AMD EPYC).", "Together these used 8.9 vCPU-hours."]}}